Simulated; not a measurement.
{"formula": "PrNi5Sn", "space_group": "P6_3/mmc", "property": "orbital make-up of the electronic states", "method": {"name": "r²SCAN, with Löwdin's projections of the states", "program": "our DFT code", "known_error": "In our tests on 61 crystals, our DFT code and VASP agreed within 0.05 eV on a centre and 1 point on a share nine times in ten, but another choice of orbitals often changes a share by 10 to 60% of itself, and typically moves a centre by 0.1 eV, or by 0.3 for an early metal's d and 0.7 for a metal's p."}, "notes": ["Our DFT code projects the states on free atoms' orbitals, made orthogonal by Löwdin's method, and our own script averages over energy, so counts and shares are approximate.", "A shell's centre is the mean energy of the middle 80% of its filled states, over all its element's atoms, and its marks are the means around their 10% and 90% points. Its count includes its share of the bonds, so a formally empty shell has one too.", "Energies are from the Fermi level, and states are counted down to −12 eV, or −17 for Pr 5d, Sn 5s and Sn 5p. A shell may have gaps between its marks, so its centre is a mean and needn't be a level. Weight in a distant band can pull a mark far out, and the centre too.", "Densities of states are of both spins, and are converged to about 5%, except beside narrow peaks and in dips. Those at the Fermi level are averaged over about 0.1 eV, so beside a steep edge they take in its tail.", "The rest of the states lies in shells that aren't named, such as most elements' outer s, or in no orbital, as between the atoms. Most metals' empty p shells aren't projected on, so their neighbours' counts and shares take in part of that weight.", "The d shell of Pr is wide enough to take in part of the neighbours' states, so its weight in the filled states and at the Fermi level can be too high.", "These states are calculated without spin–orbit coupling, which would split Sn 5p.", "The remaining notes are on the crystal's structure and ground state.", "Pr is calculated as trivalent, with its 4f electrons held in the core, so their moment and levels are left out. Its PAW file is pslibrary's, regenerated with an added f projector that was set by agreement with VASP.", "The ground state's values with spin–orbit coupling are our DFT code's without it, plus the changes that VASP finds in r²SCAN, since our DFT code can't add it with our PAW files that hold 4f electrons in the core.", "r²SCAN can give a metal moments that are too large, or that the real one lacks, and can choose the wrong order."], "caution": "The crystal's structure or ground state is in some doubt; see the notes after the results.", "structure": {"cell": {"a": 4.907, "c": 19.619}, "sites": [["Pr", "2a", 0, 0, 0], ["Pr", "2c", "1/3", "2/3", 0.25], ["Ni", "2b", 0, 0, 0.25], ["Ni", "2d", "1/3", "2/3", 0.75], ["Ni", "4f", "1/3", "2/3", 0.5446], ["Ni", "12k", 0.1664, 0.3328, 0.6474], ["Sn", "4f", "1/3", "2/3", 0.0874]], "relaxed_in": "r²SCAN", "starting_structure": "a calculated one from the Materials Project"}, "values": {"filled_shells": {"Pr 5d": {"electrons_per_atom": 2.6, "centre_eV": -2.93, "lower_mark_eV": -6.1, "upper_mark_eV": -0.8}, "Ni 3d": {"electrons_per_atom": 8.9, "centre_eV": -1.86, "lower_mark_eV": -3.4, "upper_mark_eV": -0.6}, "Sn 5s": {"electrons_per_atom": 1.4, "centre_eV": -8.24, "lower_mark_eV": -9.3, "upper_mark_eV": -3.5}, "Sn 5p": {"electrons_per_atom": 2.9, "centre_eV": -3.67, "lower_mark_eV": -5.8, "upper_mark_eV": -1.2}}, "states_at_the_fermi_level_per_eV_per_atom": 0.67, "mean_states_per_eV_per_atom_in_ranges_from_the_fermi_level": {"−1.5 to 0 eV": 1.89, "−0.3 to 0 eV": 0.95, "0 to 0.3 eV": 0.66, "0 to 1.5 eV": 0.55}, "shares_at_the_fermi_level_percent": {"Ni 3d": 71, "Sn 5p": 8, "Pr 5d": 6, "Sn 5s": 1, "the rest": 13}, "states_at_the_fermi_level_per_eV_per_atom_of_its_element": {"Pr 5d": 0.3, "Ni 3d": 0.67, "Sn 5s": 0.057, "Sn 5p": 0.39}}, "ground_state": {"method": "r²SCAN", "program": "our DFT code", "energy_above_hull_meV_per_atom": 16, "magnetic_order_without_4f_moments": "antiferromagnetic", "kind_of_order_is_decided_in_this_method": false}, "notes_on_the_results": {"notes": ["Within 1.5 eV of the Fermi level the density of states, per eV and atom and averaged over about 0.1 eV, is highest (2.55) at −1.15 eV. Within 1.5 eV of the Fermi level it is lowest (0.38) at the upper end of that range.", "The remaining notes are on the crystal's structure and ground state.", "The magnetic order is undecided, since the lowest states are too close to rank with confidence."]}, "run_times": {"this_property": ["Our DFT code, r²SCAN single point with density of states (28 atoms, 243 k-points, 1,024-point k-mesh for the density of states, spin-polarised): 12 min on 16 vCPUs (Intel Xeon)."]}}